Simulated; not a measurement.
{"formula": "LaY11", "space_group": "P6/mmm", "property": "altermagnetism and spin splitting", "method": {"name": "r²SCAN", "program": "dft", "known_error": "Its classing of a given order agreed with a second analysis for all 137 antiferromagnets in our tests, so it is as sure as the calculated order and structure."}, "notes": ["The remaining notes are on the crystal's structure and ground state.", "r²SCAN can give a metal moments that are too large, or that the real one lacks, and can choose the wrong order."], "caution": "The crystal's structure or ground state is in some doubt; see the notes after the results.", "structure": {"cell": {"a": 11.494, "c": 3.568}, "sites": [["La", "1a", 0, 0, 0], ["Y", "2c", "1/3", "2/3", 0], ["Y", "3f", 0.5, 0, 0], ["Y", "6m", 0.1781, 0.3562, 0.5]], "relaxed_in": "r²SCAN", "starting_structure": "a calculated one from the Alexandria database"}, "values": {"is_altermagnet": false, "largest_spin_moment_within_a_sphere_μB": 0.37}, "ground_state": {"method": "r²SCAN", "program": "dft", "energy_above_hull_meV_per_atom": 58, "magnetic_order": "antiferromagnetic"}, "notes_on_the_results": {"notes": ["In the calculated order, spins are opposed in 1/3 of the Y3–Y3 pairs at 3.55 Å and in none at 3.57 Å. An element's sites are numbered as they come in the structure. The real crystal's pattern can be another.", "It isn't an altermagnet, since an inversion takes one spin's atoms to the other's, which makes the two spins' bands the same at every k-point. None of the orders that were searched is one.", "The remaining notes are on the crystal's structure and ground state.", "In its magnetic order, a distortion shifts atoms by up to 0.02 Å, which is averaged out in the structure that is given."]}}